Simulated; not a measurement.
{"formula": "Y2Rh5Ga4", "space_group": "Fmmm", "property": "Bader charges", "method": {"name": "r²SCAN, with Bader's analysis of the density", "program": "our DFT code", "known_error": "In our tests on over 100 crystals, our DFT code's and VASP's mean charges of an element differed by 0.01 e in the median, and by about 0.3 e at most, in perchlorates, where our DFT code's match a calculation with all the electrons."}, "notes": ["Sites are numbered by element in the order of the structure's list, and are given only where an element's atoms differ by 0.05 e or more.", "A Bader charge is not an oxidation state: in a salt it's usually smaller, and in an alloy it also counts how the atoms share the space.", "Our own script averages the atoms' charges, and gives any maximum of the density on a bond between two like atoms of a non-metal or metalloid to those atoms.", "Electrons between the atoms, as in an electride, count as an atom's unless the density has a maximum there."], "values": {"mean_charges_e": {"Y": 1.82, "Rh": -0.92, "Ga": 0.24}, "charges_of_unlike_sites_e": {"Rh1": -0.92, "Rh2": -0.81, "Rh3": -1.03}, "mean_basin_volumes_Å3": {"Y": 16.3, "Rh": 20.8, "Ga": 14.7}}, "structure": {"cell": {"a": 5.675, "b": 9.439, "c": 14.588}, "sites": [["Y", "8i", 0, 0, 0.3772], ["Rh", "4a", 0, 0, 0], ["Rh", "8e", 0.25, 0.25, 0], ["Rh", "8f", 0.25, 0.25, 0.25], ["Ga", "16m", 0, 0.1567, 0.1308]], "relaxed_in": "r²SCAN", "starting_structure": "a calculated one from the Alexandria database"}, "ground_state": {"method": "r²SCAN", "program": "our DFT code", "energy_above_hull_meV_per_atom": 78, "magnetic_order": "none"}, "run_times": {"this_property": ["Our DFT code, r²SCAN single point with Bader charges (11 atoms, 504 k-points): 77 s on 4 vCPUs (Intel Xeon)."]}}